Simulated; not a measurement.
{"formula": "Ca3Ag4Sn7", "space_group": "C2/m", "property": "relaxed structure and formation energy", "method": {"name": "r²SCAN", "program": "dft", "known_error": "On alloys and other crystals with few anions or none in our tests, it missed measured formation enthalpies by 0.05 eV per atom and volumes by 1.5% on average. Its competing phases and elements may have used any of our builds. Put on one zero, their energies agreed within 0.13 meV per atom in nine of ten, but about one magnetic run in fifty ended in another state."}, "notes": ["The values with spin–orbit coupling rest on a further run, with no atom moved. All the others leave it out.", "The hull is built from a list of measured and predicted phases of these elements, in the same method. Most of those were relaxed by a learned potential and then loosely by DFT, which in a few left the potential's cell as it was.", "In our tests the cohesive energies of 22 transition metals missed by 0.4 eV per atom on average, and a compound carries its elements' errors in proportion.", "The states at the Fermi level are averaged over about 0.1 eV.", "A label such as Ca1 counts that element's sites, in the structure's order.", "The formation energy is relative to fcc Ca, fcc Ag and grey Sn.", "Our list of phases has no other structure of this formula, so none was compared.", "r²SCAN puts grey tin, the reference for Sn, about 0.1 eV per atom too far below white tin, the metal (against the real difference in Mehl et al., arXiv:2010.07168). So a metal's formation energy can be about 0.1 eV too high for each Sn atom, as our fit to measured intermetallics also finds, with a wide scatter. That changes its energy above the hull only where elemental Sn is a competing phase."], "structure": {"cell": {"a": 16.978, "b": 4.706, "c": 10.89, "beta": 126.71}, "sites": [["Ca", "2a", 0, 0, 0], ["Ca", "4i", 0.3051, 0, 0.3154], ["Ag", "4i", 0.1472, 0, 0.4264], ["Ag", "4i", 0.3466, 0, 0.961], ["Sn", "2c", 0, 0, 0.5], ["Sn", "4i", 0.1595, 0, 0.898], ["Sn", "4i", 0.3403, 0, 0.7086], ["Sn", "4i", 0.4906, 0, 0.2905]], "relaxed_in": "r²SCAN", "before_relaxation": {"source": "a calculated one from the Alexandria database", "space_group": "C2/m", "cell": {"a": 17.2, "b": 4.683, "c": 11.001, "beta": 126.44}, "sites": [["Ca", "2a", 0, 0, 0], ["Ca", "4i", 0.3042, 0, 0.3137], ["Ag", "4i", 0.1431, 0, 0.4265], ["Ag", "4i", 0.3487, 0, 0.9594], ["Sn", "2c", 0, 0, 0.5], ["Sn", "4i", 0.1619, 0, 0.8976], ["Sn", "4i", 0.3381, 0, 0.7033], ["Sn", "4i", 0.4891, 0, 0.2876]]}}, "values": {"formation_energy_eV_per_atom": -0.304, "energy_above_hull_meV_per_atom": 59, "cohesive_energy_eV_per_atom": 3.2, "band_gap_eV": 0.0, "states_at_fermi_level_per_eV_per_atom": 0.32, "unenhanced_sommerfeld_coefficient_mJ_per_K2_per_mol_of_atoms": 0.76, "density_g_per_cm3": 6.58, "volume_Å3_per_atom": 24.91, "magnetic_order": "none", "formation_energy_with_spin_orbit_eV_per_atom": -0.304, "band_gap_with_spin_orbit_eV": 0.0, "states_at_fermi_level_with_spin_orbit_per_eV_per_atom": 0.32, "dimensions_of_bonding": 3, "is_polar": false, "nearest_neighbours_Å": {"Ag–Sn": 2.69, "Sn–Sn": 2.87, "Ca–Sn": 3.31, "Ca–Ag": 3.34}, "neighbours": {"Ca1": "6 Ag (4 at 3.34 and 2 at 3.73 Å) and 6 Sn (2 at 3.49 and 4 at 3.56 Å) [4 more Sn at 4.02 Å]", "Ca2": "9 Sn at 3.31 to 3.65 Å and 5 Ag (2 at 3.37, 2 at 3.46 and 1 at 3.54 Å) [1 more Sn at 3.95 Å]", "Ag1": "6 Sn (3 at 2.85, 1 at 3.05 and 2 at 3.18 Å), 4 Ca (2 at 3.37, 1 at 3.54 and 1 at 3.73 Å) and 2 Ag at 3.69 Å", "Ag2": "5 Sn at 2.69 to 2.89 Å and 4 Ca (2 at 3.34 and 2 at 3.46 Å)", "Sn1": "2 Ag at 3.05 Å, 6 Sn (4 at 3.21 and 2 at 3.48 Å) and 4 Ca at 3.55 Å [cuboctahedron]", "Sn2": "3 Ag (1 at 2.82 and 2 at 2.85 Å), 5 Sn (2 at 3.16, 2 at 3.43 and 1 at 3.48 Å) and 4 Ca (1 at 3.49, 2 at 3.60 and 1 at 3.65 Å)", "Sn3": "4 Ag (1 at 2.69 and 3 at 2.85 Å), 1 Sn at 2.87 Å and 4 Ca (2 at 3.31 and 2 at 3.56 Å) [1 more Ca at 3.95 Å]", "Sn4": "5 Sn (1 at 2.87, 2 at 3.16 and 2 at 3.21 Å), 3 Ag (1 at 2.89 and 2 at 3.18 Å) and 2 Ca at 3.32 and 3.56 Å [2 more Ca at 4.02 Å]"}, "lowest_mixture_of_other_formulas": [{"formula": "CaAgSn", "space_group": "Imm2", "share_of_atoms": 0.643, "formation_energy_eV_per_atom": -0.566, "structure_is_by_analogy": true}, {"formula": "Sn", "share_of_atoms": 0.286}, {"formula": "Ag", "share_of_atoms": 0.071}], "energy_above_that_mixture_meV_per_atom": 59}, "notes_on_the_results": {"notes": ["DFT reaches this structure both by itself and after a learned potential has taken the relaxation's first steps. No distortion of lower symmetry was looked for, except any that an order of spins or orbitals brings, so the crystal may be unstable against one.", "No moments survive from a start with parallel spins."]}, "run_times": {"relaxation_and_ground_state": ["The learned potential PET-MAD, first guess at the structure, which DFT may not use (14 atoms): 9 s on 4 vCPUs (AMD EPYC).", "r²SCAN single point, 3 runs (14 atoms): from 20 s (36 k-points, spin-polarised) to 27 s (24 k-points, spin-polarised) on 4 vCPUs (AMD EPYC), summing to 67 s.", "r²SCAN single point, 2 runs (14 atoms): 13 s (108 k-points, spin-polarised, light settings) and 19 s (288 k-points) on 16 vCPUs (AMD EPYC).", "r²SCAN relaxation, 2 runs (14 atoms): 13 s (48 k-points, 6 steps) and 41 s (135 k-points, 8 steps) on 16 vCPUs (AMD EPYC).", "r²SCAN single point with band energies (14 atoms, 135 k-points, bands at 182 k-points): 29 s on 16 vCPUs (AMD EPYC).", "r²SCAN single point with density of states (14 atoms, 72 k-points, 576-point k-mesh for the density of states): 15 s on 16 vCPUs (AMD EPYC).", "r²SCAN+SOC single point with density of states (14 atoms, 72 k-points, 576-point k-mesh for the density of states): 1.7 min on 16 vCPUs (AMD EPYC).", "Together these used 67 vCPU-minutes."]}}